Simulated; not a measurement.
{"formula": "BiSnSbO6", "space_group": "P-31c", "property": "point defect", "of": {"defect": "Nb on Sn's site"}, "method": {"name": "HSE06 supercell at one k-point, with the atoms held where r²SCAN left them after a search in PBEsol, and corrected for its size", "program": "VASP 6.6.1, with our DFT code for the band gap and the permittivities, and pydefect 0.10.1 for the correction"}, "notes": ["Charges from +1 to −1 were calculated, in a supercell of 72 atoms whose images lie 9.9 Å apart. There, at one mean-value k-point, away from Γ, VASP relaxed eleven defect structures with PBEsol, and then, with r²SCAN, the best at each charge that the defect held. A relaxation stops, often at its first step in the second functional, once it is predicted to gain under 4 meV more in the first or 8 meV in the second, and that gain is counted. One that runs out of steps may have up to 50 meV left. The size correction (after Kumagai and Oba) uses a static permittivity of 23 to 24 by axis.", "Where Nb has a partly filled d or f shell, its levels are less sure, since its structures and spins come from semilocal functionals, and a hybrid too can misplace such a shell.", "Each charge's spin was chosen at a k-point that splits degenerate levels, and in PBEsol unless another came close there, so a higher one may be the true one. Only the nearest neighbours are listed, so longer bonds may be left out.", "In such a compound of Bi, HSE06's gap may be too wide as well as too narrow, and the levels' depths err with it.", "The remaining notes are on the crystal's structure and ground state.", "With spin–orbit coupling a gap in r²SCAN is usually too narrow, so it needn't be nearer the real one than the gap without."], "structure": {"cell": {"a": 5.359, "c": 9.925}, "sites": [["Bi", "2b", 0, 0, 0], ["Sn", "2c", "1/3", "2/3", 0.25], ["Sb", "2d", "2/3", "1/3", 0.25], ["O", "12i", 0.0104, 0.3699, 0.6395]], "relaxed_in": "r²SCAN", "starting_structure": "a calculated one from the Alexandria database"}, "values": {"host_band_gap_eV": 3.44, "stable_charges": [1, 0, -1], "transition_levels": [{"charges": "+1/0", "above_valence_band_eV": 2.78, "below_conduction_band_eV": 0.67}, {"charges": "0/-1", "above_valence_band_eV": 3.14, "below_conduction_band_eV": 0.3}]}, "ground_state": {"method": "r²SCAN", "program": "our DFT code", "energy_above_hull_meV_per_atom": 29, "magnetic_order": "none"}, "notes_on_the_results": {"notes": ["VASP then ran HSE06 on four of the defect's structures and on the perfect cell, with the atoms held. Those are the states that were stable in r²SCAN or might become so, with any other spin that lay lowest in PBEsol but that neither of the two could hold, and the hybrid hasn't tested any other charge. The valence-band top is the perfect cell's highest level, moved by r²SCAN's step from its k-point to the true top, and the gap of 3.4 eV is HSE06's by our DFT code. These values leave out spin–orbit coupling, which narrows the ground state's gap by 0.38 eV.", "As the Fermi level rises through the gap, the defect's charge goes from +1 to 0, then −1. (+1/0) lies 2.78 eV above the valence-band top and 0.67 eV below the conduction-band bottom. (0/−1) lies 3.14 eV above the valence-band top and 0.30 eV below the conduction-band bottom.", "Counting from the valence-band top, the study from r²SCAN's energies, in the same gap, has (+1/0) at 2.47 eV; (0/−1) unsettled at 3.43 eV. That study's energy at a charge of 0 isn't plain r²SCAN's, whose self-interaction tends to spread a carrier. The trapped electron's energy is taken from its orbital, as calculated in the same structure without that carrier.", "At a charge of +1, it has 6 O at 2.02 Å, where Sn had 6 O at 2.07 Å. At a charge of 0, with one unpaired electron and 80% of the atoms' spin on one Nb, it has 6 O at 2.03 to 2.15 Å, where Sn had 6 O at 2.07 Å. At a charge of −1, it has 6 O at 1.89 to 2.15 Å, where Sn had 6 O at 2.07 Å.", "With self-interaction taken out, the study in r²SCAN traps an electron 0.98 eV from the conduction-band bottom, at a charge of 0. Methods can differ by half an eV or more on such a carrier, even on one structure.", "The remaining notes are on the crystal's structure and ground state.", "Without spin–orbit coupling, a wide gap in r²SCAN of an oxide of Bi is typically within about 10% of the measured edge of absorption."], "on_the_method": {"known_error": "Twenty donors' levels were 0.13 eV from measured ones on average, but the eight deeper than 0.1 eV were 0.3 off and the worst 1.2."}}, "run_times": {"this_property": ["Our DFT code, r²SCAN single point (18 atoms, 48 k-points): 13 s on 4 vCPUs (AMD EPYC).", "Our DFT code, HSE06 single point (18 atoms, 48 k-points): 42 s on 16 vCPUs (AMD EPYC).", "Our DFT code, r²SCAN single point with band energies (18 atoms, 75 k-points, bands at 4 k-points): 10 s on 4 vCPUs (AMD EPYC).", "Our DFT code, r²SCAN DFPT Γ-point phonons, permittivity and Born charges with their ground state (18 atoms, 48 k-points, further k-points of its own for the field's response): 47 s on 16 vCPUs (AMD EPYC).", "pydefect, finite-size charge corrections, 17 runs: 2 to 3 s each on 4 vCPUs, summing to 38 s.", "Its runs, timed or not, include those on the perfect crystal, and the semilocal search for the defect's structures."]}}